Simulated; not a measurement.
{"formula": "Y4Al2O9", "space_group": "P2_1/c", "property": "pair of antisites", "of": {"defect": "Al and Y on each other's sites", "charge": 0}, "method": {"name": "r²SCAN supercell, relaxed in a fixed cell", "program": "dft", "known_error": "It wasn't checked against measurement; in seven tests a larger cell changed it by up to 0.34 eV, and may change it by more where the two atoms aren't neighbours or leave their sites."}, "notes": ["Two nearby atoms of unlike elements, from among Al and Y, were exchanged in a supercell of 120 atoms that repeats every 11.2 Å, and all atoms were relaxed in the fixed cell.", "Only the neutral defect was calculated, though in a crystal with a gap a charged one may cost less.", "An element's sites are numbered in the order in which the structure lists them.", "The remaining notes are on the crystal's structure and ground state.", "The gap in r²SCAN is typically 20 to 30% too narrow, by our tests."], "values": {"energy_to_exchange_two_nearby_atoms_eV": 2.9}, "structure": {"cell": {"a": 7.373, "b": 10.47, "c": 11.136, "beta": 108.53}, "sites": [["Y", "4e", 0.0232, 0.0956, 0.3064], ["Y", "4e", 0.1624, 0.621, 0.5845], ["Y", "4e", 0.3394, 0.1272, 0.9382], ["Y", "4e", 0.476, 0.6098, 0.2146], ["Al", "4e", 0.217, 0.1798, 0.6277], ["Al", "4e", 0.3459, 0.6777, 0.886], ["O", "4e", 0.0738, 0.2349, 0.4807], ["O", "4e", 0.0777, 0.506, 0.3932], ["O", "4e", 0.2115, 0.0171, 0.653], ["O", "4e", 0.2107, 0.7366, 0.2526], ["O", "4e", 0.2309, 0.2387, 0.2687], ["O", "4e", 0.304, 0.5185, 0.8389], ["O", "4e", 0.3628, 0.731, 0.0378], ["O", "4e", 0.4334, 0.2391, 0.6163], ["O", "4e", 0.436, 0.5074, 0.608]], "relaxed_in": "r²SCAN", "starting_structure": "a measured one from the Crystallography Open Database"}, "ground_state": {"method": "r²SCAN", "program": "dft", "energy_above_hull_meV_per_atom": 20, "magnetic_order": "none"}, "notes_on_the_results": {"notes": ["The cheapest pair is Al2–Y1 (3.65 Å), whose exchange takes 2.90 eV.", "The mean distance to the atoms that were nearest to each site goes from 1.75 to 2.18 Å with Y on Al2's site (4 O, which end at 2.10 to 2.33 Å) and from 2.29 to 2.10 Å with Al on Y1's site (6 O, which end at 1.84 to 2.97 Å). The distances that shorten by 0.4 Å or more, to under 3.6 Å, are 1 O–Y from 3.88 to 2.37 Å, 2 Al–O from 2.31 to 1.87 Å, 1 Al–Y from 4.10 to 3.21 Å, 1 O–Y from 3.98 to 3.25 Å, 1 O–Y from 4.33 to 3.34 Å, 1 Al–Al from 3.73 to 3.30 Å and 6 more, which may include new bonds. Besides, 1 Y and 2 O move by 0.6 to 0.8 Å.", "The crystal's gap in r²SCAN is 5.04 eV, and the swap leaves no level deep in it, and no free electrons or holes. Its filled levels lie up to about 0.3 eV above the valence band.", "A learned potential (PET-OMat) gave DFT its first guesses, and found no other low minimum by pushing the atoms around this pair, leaving aside any in which it goes back. Also relaxed: Al2–Y4 (3.55 Å), 0.02 eV higher; Al1–Y3 (3.33 Å) from its first guess, 0.34 eV higher; Al1–Y1 (3.58 Å), 0.39 eV higher; Al2–Y2 (3.61 Å), 0.52 eV higher; Al2–Y1 (3.73 Å), 0.52 eV higher; Al2–Y4 (3.60 Å), 0.65 eV higher; Al2–Y2 (3.25 Å), 0.71 eV higher; Al1–Y2 (3.68 Å), 0.78 eV higher; Al1–Y3 (3.33 Å) from a pushed guess, 0.80 eV higher; Al1–Y1 (3.52 Å), 0.86 eV higher; Al2–Y3 (3.24 Å), 0.89 eV higher; Al1–Y1 (3.65 Å), 0.91 eV higher; and 1 more. Further pairs were relaxed only with that potential, which puts Al2–Y4 (3.27 Å), Al1–Y4 (3.24 Å) and Al1–Y3 (3.25 Å) higher, though it can misrank them."]}, "run_times": {"this_property": ["The learned potential PET-OMat, relaxations of a supercell with an antisite pair (120 atoms, 16 defect positions): 4.1 min on 16 vCPUs (Intel Xeon).", "r²SCAN relaxation in a fixed cell, 15 runs (120 atoms, 5 k-points): from 45 s to 95 s (both of those: 5 steps) on 16 vCPUs (AMD EPYC), summing to 16 min.", "r²SCAN single point, 32 runs: from 14 s (60 atoms, 10 k-points) to 87 s (120 atoms, 5 k-points, spin-polarised) on 16 vCPUs (AMD EPYC), summing to 34 min.", "Together these used 14 vCPU-hours.", "Its runs, timed or not, include those on the perfect crystal."]}}